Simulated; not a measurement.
{"formula": "K2Ge(IO3)6", "space_group": "R-3", "property": "point defect", "of": {"defect": "interstitial H"}, "method": {"name": "HSE06 supercell at one k-point, with the atoms held where r²SCAN left them after a search in PBEsol, and corrected for its size", "program": "VASP 6.6.1, with our DFT code for the band gap and the permittivities, and pydefect 0.10.1 for the correction"}, "notes": ["Charges from +1 to −1 were calculated, in a supercell of 54 atoms whose images lie 10.0 Å apart. There, at one mean-value k-point, away from Γ, VASP relaxed ten defect structures with PBEsol, and then, with r²SCAN, the best at each charge that the defect held. A relaxation stops, often at its first step in the second functional, once it is predicted to gain under 4 meV more in the first or 8 meV in the second, and that gain is counted. One that runs out of steps may have up to 50 meV left. The size correction (after Kumagai and Oba) uses a static permittivity of 11.4 to 13.1 by axis.", "Only its likeliest places were calculated, so a lower one may have been missed. Only the nearest neighbours are listed, so longer bonds may be left out.", "The remaining notes are on the crystal's structure and ground state.", "The gap in r²SCAN is typically 20 to 30% too narrow, by our tests."], "caution": "Some of these results are doubtful; see the notes after them.", "values": {"host_band_gap_eV": 4.53, "stable_charges": [1, -1], "transition_levels": [{"charges": "+1/-1", "above_valence_band_eV": 2.76, "below_conduction_band_eV": 1.77}]}, "structure": {"cell": {"a": 11.167, "c": 11.394}, "sites": [["K", "6c", 0, 0, 0.3244], ["Ge", "3a", 0, 0, 0], ["I", "18f", 0.0208, 0.4104, 0.7742], ["O", "18f", 0.0532, 0.5716, 0.3611], ["O", "18f", 0.0641, 0.5362, 0.1205], ["O", "18f", 0.0794, 0.1556, 0.1013]], "relaxed_in": "r²SCAN", "starting_structure": "a measured one from the Crystallography Open Database"}, "ground_state": {"method": "r²SCAN", "program": "our DFT code", "energy_above_hull_meV_per_atom": 0, "magnetic_order": "none"}, "notes_on_the_results": {"notes": ["VASP then ran HSE06 on three of the defect's structures and on the perfect cell, with the atoms held. Those are the states that were stable in r²SCAN or might become so, and the hybrid hasn't tested any other charge. The valence-band top is the perfect cell's highest level, moved by r²SCAN's step from its k-point to the true top, and the gap of 4.5 eV is HSE06's by our DFT code. These values leave out spin–orbit coupling, which narrows the ground state's gap by 0.05 eV.", "As the Fermi level rises through the gap, the defect's charge goes from +1 to −1. (+1/−1) lies 2.76 eV above the valence-band top and 1.77 eV below the conduction-band bottom. It takes more than one electron at once (negative U), and there the charge 0 lies 0.26 eV higher.", "Counting from the valence-band top, the study from r²SCAN's energies, in the same gap, has (+1/−1) at 2.79 eV.", "At a charge of +1, it has 1 O at 1.05 Å. At a charge of −1, it has 1 O at 0.98 Å, and one O atom has moved 0.8 Å off its site.", "At a charge of −1, HSE06 leaves a force of 0.7 eV/Å, net of any in the perfect cell, on an atom, so that state might gain up to some tenths of an eV by relaxing.", "At a charge of −1 at least one starting structure didn't settle, or rearranged the whole cell, and is left out. In r²SCAN the lowest state at a charge of −1 came from the proton's own structure. From +1 to that state the H stays bonded to O, and one I–O bond lengthens from 1.91 to 2.93 Å.", "HSE06 often makes so wide a gap too narrow, by a few tenths of an eV or, in the widest, by over 2 eV, so levels may lie further from one edge or both than is given, and one just inside the true gap may be missed."], "on_the_method": {"known_error": "This sort of defect wasn't checked systematically, but donors' levels deeper than 0.1 eV were 0.3 eV from measured ones on average, and anion vacancies' 0.5 eV."}}, "run_times": {"this_property": ["Our DFT code, HSE06 single point with band energies (27 atoms, 3×3×3 k-mesh, bands at 2 k-points): 2.0 min on 16 vCPUs (Intel Xeon).", "Our DFT code, r²SCAN single point with band energies (27 atoms, 54 k-points, bands at 4 k-points): 11 s on 16 vCPUs (Intel Xeon).", "Our DFT code, r²SCAN DFPT Γ-point phonons, permittivity and Born charges with their ground state (27 atoms, 3×3×3 k-mesh, further k-points of its own for the field's response): 81 s on 16 vCPUs (Intel Xeon).", "pydefect, finite-size charge corrections, 13 runs: 1 to 3 s each on 4 vCPUs, summing to 21 s.", "Its runs, timed or not, include those on the perfect crystal, and the semilocal search for the defect's structures."]}}